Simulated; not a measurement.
{"material": "amorphous SiO₂/largely crystalline HfO₂ with an oxide layer of B, at 10.9×10¹⁴ cations/cm²", "family": "thinner and thicker dipole layers between amorphous silica and largely crystalline hafnia", "design": {"dopant": "B", "codopant": null, "share": 50, "cations": 12}, "added_cations_1e14_per_cm2": {"B": 10.88}, "method": "Learned potentials made this structure. NEP89 quenched the two films, and PET-MAD relaxed them, and then, with every mass set to 25 u, melted the middle of the stack at 5000 K, held it at 3200 K for 4.5 ps, cooled it to 1400 K in 9 ps and then to 100 K, and relaxed it. r²SCAN at 500 eV (PAW, Γ point, dipole correction) then relaxed it for up to 12 steps, towards 0.12 eV/Å. Atoms tagged 0 stayed where the potentials put them, and those tagged 2 moved as one body. The undoped stacks' and crystalline oxides' values were calculated beforehand in the DFT code, with the same PAW files. A threshold shift is the vacuum step of a blank, which is the same stack with a layer of HfO₂, less this stack's. The blank's layer has as many cations as this one. What HSE06 adds to the blank is taken from a blank with eight. No cell was tested for whether bonds still join the silica to the hafnia.", "check_against_measurements": "At this dose the method failed its check. With La, Al and Y, mean shifts from the blank were 0.37 V off, where predicting no shift gives 0.29, though the three came out in the measured order. From the stack with no layer, which wasn't the check's zero, they were 0.20 V off. The measured values were interpolated or scaled from other doses, and the other elements and quantities are unchecked at this one. No measured shift was compared for B.", "limits": "There is no silicon channel, gate metal or fixed charge, and the layer was put at the interface by hand. The potentials have no explicit long-range electrostatics. PET-MAD's energies favour large dipoles more than r²SCAN's do, so it probably exaggerates differences between layers. The slab's free faces can set its gap. The melt's height is fixed by an assumed volume for each oxide, which the added thickness mostly repeats.", "note": "This is one small glass. Its step scatters from glass to glass by 0.6 to 1.2 V, depending on the layer, so only the mean of many is a prediction. A state's shares are as the DFT code divides it among the atoms, and another division would give other shares.", "zero_of_the_shifts": "The blank only adds HfO₂ to HfO₂, which should shift nothing, yet its vacuum step lies 0.41 ± 0.05 V from that of the stack with no layer, for an unknown cause. So the zero of these shifts is unsure by about that much, and those from the blank were mostly more negative than the measured ones. This layer's mean shift is negative from the blank and positive from the stack with no layer, so the calculation doesn't show which way it moves a threshold.", "threshold_shift_of_all_cells_V": {"mean": -0.184, "standard_error": 0.105, "cells": 127, "mean_from_the_stack_with_no_layer": 0.22}, "r2SCAN": {"vacuum_step_hafnia_less_silica_eV": -1.551, "slab_gap_eV": 4.255, "highest_filled_state_shares": {"O": 0.94, "Si": 0.0, "Hf": 0.06, "B": 0.0}, "lowest_empty_state_shares": {"O": 0.42, "Si": 0.0, "Hf": 0.58, "B": 0.0}, "threshold_shift_V": 0.405, "largest_force_left_eV_per_angstrom": 0.099, "dopants": {"B": {"effective_coordination_number": 2.98, "oxygen_bond_angstrom": 1.367, "share_of_its_oxygens_on_Si": 0.3, "share_of_its_oxygens_on_Hf": 0.5}}, "Si_O_Si_bridges": 43, "oxygens_on_one_Si": 10, "O_O_bonds": 0}, "structure_from_the_learned_potentials": {"cell_angstrom": [10.5, 10.5, 29.0], "elements": "O Si Si O O Si Si O O Si O O Si O O O O O Si O O O O O O O O O Si O O Si O O O Si Si O O O Si O O O Si O O Si O O Si Si Si O Si O O O O Si O O Si Si Si O Si Si O O O O O O Hf O Hf Hf O O O O Hf Hf O Hf O O O O O O Hf Hf O O Hf Hf O O Hf O O Hf Hf O O O O Hf Hf O O Hf O O Hf O O O O O Hf O O Hf O Hf O Hf O O O O Hf O O O Hf O O O O Hf O O O O B O B O B O O O B B O O B B B O O B O O O O B B B O", "tags": "011101000001011010001111010101010000000011110111101000111001010111011001112211222121221112221211221122122221111211211122121212111222221211221121111111111111111111111111111111", "positions_angstrom": [[0.079, 10.281, 7.388], [7.902, 2.84, 11.381], [7.267, 5.565, 10.567], [0.704, 3.652, 9.517], [1.404, 2.57, 7.184], [6.721, 3.232, 8.826], [5.028, 10.358, 6.752], [2.867, 2.865, 5.074], [10.083, 4.404, 7.408], [9.795, 4.608, 5.796], [2.537, 8.238, 8.157], [5.396, 2.473, 9.352], [1.362, 2.436, 5.563], [0.655, 8.641, 10.088], [3.684, 6.442, 11.845], [9.0, 10.304, 5.229], [8.272, 6.828, 10.258], [5.268, 10.115, 8.332], [1.043, 3.939, 7.984], [8.203, 4.44, 5.445], [8.811, 9.071, 8.824], [8.007, 4.465, 11.52], [1.087, 1.964, 11.54], [2.52, 9.65, 11.62], [4.459, 1.349, 6.449], [10.456, 10.167, 12.038], [0.972, 0.906, 5.172], [6.378, 7.803, 8.705], [0.024, 10.211, 5.751], [1.264, 8.741, 15.509], [4.045, 9.175, 6.22], [4.304, 1.97, 10.399], [6.815, 3.069, 7.228], [0.403, 8.743, 5.23], [2.076, 5.134, 7.589], [9.358, 0.05, 8.44], [3.682, 5.298, 7.811], [0.218, 3.483, 5.036], [10.279, 6.094, 5.347], [7.656, 1.917, 5.11], [2.893, 5.708, 10.638], [0.65, 6.276, 15.088], [9.458, 8.35, 14.422], [2.898, 2.389, 9.758], [0.621, 7.326, 5.97], [3.915, 5.326, 9.417], [4.39, 2.607, 11.897], [5.558, 9.018, 9.468], [6.833, 9.282, 10.499], [2.228, 7.192, 5.759], [1.028, 9.015, 11.648], [4.264, 2.882, 5.92], [7.805, 0.562, 5.974], [8.265, 0.832, 7.519], [10.247, 1.087, 11.301], [6.798, 4.814, 9.199], [7.85, 2.547, 9.78], [6.435, 10.212, 5.97], [4.238, 3.925, 7.178], [0.508, 7.779, 14.417], [4.31, 6.599, 7.058], [1.652, 6.449, 9.893], [3.308, 7.849, 6.768], [1.732, 3.098, 10.626], [1.197, 7.664, 8.887], [9.919, 0.826, 9.73], [7.058, 3.302, 5.658], [7.72, 8.2, 9.594], [2.28, 4.402, 11.39], [5.545, 3.432, 5.041], [0.199, 7.421, 7.554], [9.117, 1.995, 11.988], [8.489, 5.63, 18.013], [3.212, 9.137, 17.964], [4.149, 3.806, 22.438], [0.267, 3.809, 23.913], [6.022, 8.618, 19.895], [2.363, 5.599, 16.398], [5.564, 5.561, 21.955], [3.035, 5.556, 22.15], [2.709, 0.305, 23.961], [0.72, 5.895, 17.763], [6.812, 2.055, 23.539], [0.61, 5.835, 19.771], [8.286, 5.556, 22.151], [6.813, 9.055, 23.539], [8.787, 3.843, 15.536], [1.07, 10.314, 19.466], [7.514, 8.668, 15.857], [7.958, 7.305, 23.962], [5.518, 3.809, 23.91], [5.562, 2.059, 21.953], [6.958, 6.854, 17.138], [1.564, 9.054, 23.54], [9.182, 0.29, 20.258], [2.288, 4.951, 19.804], [1.563, 5.555, 23.541], [4.15, 7.306, 22.44], [7.03, 7.276, 20.786], [3.552, 5.85, 14.88], [1.563, 2.055, 23.539], [0.268, 0.309, 23.912], [4.615, 3.748, 20.274], [9.401, 3.806, 22.439], [9.4, 7.308, 22.439], [0.267, 7.311, 23.915], [0.313, 2.06, 21.955], [6.022, 0.613, 15.933], [10.297, 2.906, 17.904], [9.789, 5.213, 16.44], [4.12, 5.449, 19.324], [3.036, 9.055, 22.151], [6.109, 5.843, 18.77], [7.802, 5.659, 19.96], [7.959, 0.305, 23.961], [3.549, 6.805, 17.614], [10.048, 9.024, 19.442], [7.721, 8.456, 18.514], [2.708, 7.303, 23.963], [3.035, 2.058, 22.15], [9.387, 4.101, 20.262], [8.285, 9.057, 22.15], [7.01, 10.105, 17.298], [2.709, 3.805, 23.964], [9.416, 7.056, 20.24], [9.399, 0.307, 22.437], [4.122, 0.196, 20.357], [5.42, 1.883, 19.759], [6.358, 0.076, 19.133], [4.148, 0.307, 22.438], [5.517, 0.31, 23.911], [0.314, 5.561, 21.956], [8.286, 2.057, 22.149], [5.517, 7.309, 23.914], [2.633, 9.311, 19.842], [0.314, 9.059, 21.955], [4.226, 7.494, 20.2], [1.302, 7.731, 19.841], [6.814, 5.555, 23.54], [5.564, 9.059, 21.956], [8.491, 6.614, 15.682], [0.218, 0.228, 16.223], [7.959, 3.805, 23.963], [9.107, 2.135, 19.406], [3.556, 4.279, 17.535], [5.959, 6.173, 11.268], [8.995, 1.514, 15.35], [1.112, 3.918, 16.228], [3.648, 9.719, 10.888], [0.982, 7.914, 12.863], [6.018, 1.562, 14.971], [8.734, 0.701, 17.566], [8.216, 2.658, 15.31], [4.353, 0.377, 10.693], [10.377, 8.751, 17.492], [2.124, 2.362, 17.723], [8.497, 7.925, 15.262], [4.876, 6.148, 14.736], [4.213, 8.622, 10.291], [5.421, 6.424, 13.508], [4.018, 8.106, 17.699], [0.488, 9.397, 16.467], [1.012, 3.021, 17.287], [6.899, 2.614, 15.014], [6.667, 2.288, 12.252], [4.999, 6.341, 12.217], [5.708, 6.188, 15.815], [5.406, 8.337, 17.708], [4.438, 2.135, 18.082], [5.121, 1.598, 13.926], [5.399, 2.186, 12.724], [3.388, 2.899, 17.759], [9.52, 0.847, 16.395], [7.252, 2.657, 19.338]]}, "structure_after_r2SCAN": {"cell_angstrom": [10.5, 10.5, 29.0], "elements": "O Si Si O O Si Si O O Si O O Si O O O O O Si O O O O O O O O O Si O O Si O O O Si Si O O O Si O O O Si O O Si O O Si Si Si O Si O O O O Si O O Si Si Si O Si Si O O O O O O Hf O Hf Hf O O O O Hf Hf O Hf O O O O O O Hf Hf O O Hf Hf O O Hf O O Hf Hf O O O O Hf Hf O O Hf O O Hf O O O O O Hf O O Hf O Hf O Hf O O O O Hf O O O Hf O O O O Hf O O O O B O B O B O O O B B O O B B B O O B O O O O B B B O", "tags": "011101000001011010001111010101010000000011110111101000111001010111011001112211222121221112221211221122122221111211211122121212111222221211221121111111111111111111111111111111", "positions_angstrom": [[0.079, 10.281, 7.388], [7.834, 2.877, 11.403], [7.251, 5.597, 10.544], [0.683, 3.686, 9.517], [1.404, 2.57, 7.184], [6.698, 3.261, 8.814], [5.028, 10.358, 6.752], [2.867, 2.865, 5.074], [10.083, 4.404, 7.408], [9.795, 4.608, 5.796], [2.537, 8.238, 8.157], [5.333, 2.543, 9.281], [1.362, 2.436, 5.563], [0.669, 8.719, 10.022], [3.657, 6.518, 11.79], [9.0, 10.304, 5.229], [8.275, 6.85, 10.271], [5.268, 10.115, 8.332], [1.043, 3.939, 7.984], [8.203, 4.44, 5.445], [8.816, 9.076, 8.833], [7.954, 4.499, 11.521], [1.024, 2.042, 11.559], [2.494, 9.829, 11.539], [4.459, 1.349, 6.449], [10.422, 10.234, 11.983], [0.972, 0.906, 5.172], [6.375, 7.821, 8.728], [0.024, 10.211, 5.751], [1.169, 9.09, 15.318], [4.045, 9.175, 6.22], [4.287, 2.056, 10.371], [6.815, 3.069, 7.228], [0.403, 8.743, 5.23], [2.076, 5.134, 7.589], [9.358, 0.05, 8.44], [3.682, 5.298, 7.811], [0.218, 3.483, 5.036], [10.279, 6.094, 5.347], [7.656, 1.917, 5.11], [2.858, 5.743, 10.623], [0.563, 6.587, 14.982], [9.39, 8.626, 14.23], [2.844, 2.396, 9.767], [0.621, 7.326, 5.97], [3.886, 5.332, 9.418], [4.394, 2.814, 11.803], [5.57, 9.048, 9.485], [6.849, 9.312, 10.505], [2.228, 7.192, 5.759], [1.03, 9.137, 11.557], [4.264, 2.882, 5.92], [7.805, 0.562, 5.974], [8.265, 0.832, 7.519], [10.199, 1.161, 11.278], [6.819, 4.843, 9.165], [7.761, 2.543, 9.812], [6.435, 10.212, 5.97], [4.238, 3.925, 7.178], [0.436, 8.062, 14.279], [4.31, 6.599, 7.058], [1.614, 6.482, 9.89], [3.308, 7.849, 6.768], [1.702, 3.144, 10.636], [1.188, 7.687, 8.869], [9.897, 0.887, 9.703], [7.058, 3.302, 5.658], [7.722, 8.217, 9.607], [2.251, 4.447, 11.39], [5.545, 3.432, 5.041], [0.199, 7.421, 7.554], [9.055, 2.029, 11.981], [8.396, 5.95, 17.851], [3.159, 9.496, 17.789], [4.055, 4.171, 22.25], [0.173, 4.174, 23.725], [5.935, 8.936, 19.735], [2.262, 5.94, 16.227], [5.47, 5.926, 21.768], [2.94, 5.921, 21.962], [2.615, 0.67, 23.773], [0.623, 6.202, 17.604], [6.718, 2.42, 23.351], [0.529, 6.202, 19.6], [8.192, 5.921, 21.963], [6.719, 9.419, 23.351], [8.632, 4.183, 15.337], [0.973, 10.677, 19.245], [7.47, 9.004, 15.695], [7.864, 7.669, 23.775], [5.424, 4.174, 23.723], [5.468, 2.424, 21.765], [6.892, 7.18, 16.978], [1.47, 9.418, 23.352], [9.088, 0.645, 20.073], [2.215, 5.343, 19.646], [1.469, 5.92, 23.353], [4.056, 7.671, 22.252], [6.953, 7.636, 20.66], [3.482, 6.189, 14.73], [1.469, 2.42, 23.351], [0.173, 0.674, 23.724], [4.526, 4.1, 20.077], [9.306, 4.171, 22.251], [9.305, 7.672, 22.251], [0.173, 7.675, 23.727], [0.218, 2.425, 21.767], [5.837, 0.92, 15.902], [10.164, 3.304, 17.683], [9.685, 5.492, 16.287], [4.038, 5.797, 19.128], [2.942, 9.42, 21.963], [6.031, 6.232, 18.641], [7.725, 6.029, 19.804], [7.865, 0.67, 23.773], [3.451, 7.164, 17.429], [9.949, 9.387, 19.239], [7.652, 8.784, 18.367], [2.614, 7.668, 23.775], [2.941, 2.422, 21.962], [9.274, 4.447, 20.078], [8.191, 9.421, 21.963], [6.933, 10.413, 17.163], [2.615, 4.17, 23.776], [9.328, 7.416, 20.051], [9.305, 0.672, 22.25], [4.0, 0.584, 20.174], [5.306, 2.223, 19.57], [6.258, 0.394, 18.981], [4.054, 0.672, 22.25], [5.423, 0.675, 23.724], [0.22, 5.925, 21.768], [8.191, 2.422, 21.961], [5.422, 7.674, 23.726], [2.534, 9.68, 19.646], [0.22, 9.424, 21.767], [4.125, 7.855, 20.022], [1.201, 8.103, 19.639], [6.72, 5.92, 23.352], [5.47, 9.424, 21.768], [8.418, 6.932, 15.53], [0.058, 0.579, 15.951], [7.865, 4.17, 23.775], [9.009, 2.481, 19.216], [3.438, 4.621, 17.374], [5.918, 6.208, 11.183], [8.752, 1.85, 15.188], [1.03, 4.248, 16.029], [3.667, 9.847, 10.882], [0.995, 8.039, 12.758], [5.806, 1.91, 14.996], [8.659, 1.04, 17.407], [7.998, 3.013, 15.215], [4.414, 0.486, 10.736], [10.277, 9.128, 17.285], [1.996, 2.712, 17.567], [8.431, 8.236, 15.095], [4.818, 6.427, 14.617], [4.22, 8.722, 10.324], [5.424, 6.632, 13.403], [3.949, 8.455, 17.511], [0.369, 9.766, 16.244], [0.902, 3.372, 17.092], [6.646, 2.997, 15.099], [6.625, 2.364, 12.332], [4.978, 6.451, 12.132], [5.623, 6.475, 15.711], [5.34, 8.666, 17.515], [4.324, 2.481, 17.896], [4.934, 1.929, 13.932], [5.32, 2.392, 12.714], [3.263, 3.241, 17.592], [9.367, 1.19, 16.189], [7.151, 2.956, 19.145]]}, "run_times": ["melt and quench of 2 cells with the learned potential PET-MAD, 64 runs (174 atoms): 2,327 to 4,877 s each on 4 vCPUs (AMD EPYC, Intel Xeon).", "r²SCAN relaxation, 128 runs (174 atoms): 106 to 581 s each on 16 vCPUs (AMD EPYC, Intel Xeon).", "HSE06 single point, 4 runs (174 atoms): 406 to 969 s each on 16 vCPUs (AMD EPYC, Intel Xeon)."]}